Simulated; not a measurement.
{"formula": "SrNb4O11", "space_group": "P6_322", "property": "Seebeck coefficient against doping and temperature", "of": {"carriers": "electrons"}, "method": {"name": "Boltzmann equation at a constant relaxation time, on HSE06's bands with spin–orbit coupling, as our own script fitted them to its levels and r²SCAN's", "program": "The DFT code and BoltzTraP2 26.3.1", "known_error": "In our only tests with gaps over 1 eV in r²SCAN, on three oxides and TiCoSb, whose gaps reach 2.2 eV, it fell short of all 14 measured coefficients, typically by a third. Our checks add no k-points between the lines that a note describes, so a value can occasionally be off by several times what they show, above all where many bands cross near an edge, as in a supercell."}, "notes": ["Each mass is that of one parabolic band with as many electrons and the same conductivity or Seebeck coefficient.", "The values without an axis are for grains of all orientations side by side.", "While one sign of carrier conducts, the coefficient depends on how the relaxation time changes with energy, and not on its length. The second set of values has scattering in proportion to the density of states, which in doped crystals missed measurements by more, nearly always falling short, and sometimes had the wrong sign.", "Doping only moves the Fermi level in the static crystal's bands, which is crude at 10²¹ per cm³. Phonon drag and polarons are left out, and whether the crystal can be so doped or so heated isn't calculated.", "The remaining notes are on the crystal's structure and ground state.", "In a wide-gap oxide of Ti, V, Nb, Ta, Mo or W, the gap in r²SCAN is typically 0 to 15% below the measured edge of absorption, by our tests."], "caution": "Some of these results are doubtful; see the notes after them.", "values": {"net_doping_per_cm3": [1e+18, 1e+19, 1e+20, 1e+21], "seebeck_coefficient_microvolt_per_K": {"300 K": [-675, -478, -287, -130], "600 K": [-772, -574, -376, -186], "900 K": [-810, -612, -414, -217]}, "seebeck_coefficient_with_scattering_by_density_of_states_microvolt_per_K": {"300 K": [-585, -387, -196, -68], "600 K": [-717, -519, -324, -156], "900 K": [-785, -587, -390, -206]}, "seebeck_coefficient_by_axis_microvolt_per_K": {"a": {"300 K": [-658, -461, -268, -100], "600 K": [-749, -551, -354, -165], "900 K": [-797, -598, -400, -207]}, "c": {"300 K": [-681, -484, -294, -138], "600 K": [-778, -580, -382, -191], "900 K": [-813, -615, -417, -220]}}, "conductivity_over_relaxation_time_1e18_per_ohm_m_s": {"300 K": [0.012, 0.12, 1.1, 8.7], "600 K": [0.0078, 0.078, 0.77, 6.9], "900 K": [0.0064, 0.064, 0.63, 5.9]}, "conductivity_over_relaxation_time_by_axis_1e18_per_ohm_m_s": {"a": {"300 K": [0.0046, 0.046, 0.43, 2.9], "600 K": [0.0025, 0.025, 0.25, 2.0], "900 K": [0.0019, 0.019, 0.19, 1.7]}, "c": {"300 K": [0.026, 0.26, 2.5, 20], "600 K": [0.018, 0.18, 1.8, 17], "900 K": [0.015, 0.15, 1.5, 14]}}, "fermi_level_above_the_conduction_band_bottom_eV": {"300 K": [-0.14, -0.08, -0.02, 0.06], "600 K": [-0.35, -0.23, -0.11, 0.03], "900 K": [-0.57, -0.39, -0.21, -0.02]}, "conductivity_mass_in_electron_masses": {"300 K": [2.4, 2.4, 2.5, 3.2], "600 K": [3.6, 3.6, 3.7, 4.1], "900 K": [4.4, 4.4, 4.5, 4.8]}, "seebeck_mass_in_electron_masses": {"300 K": [4.1, 4.1, 4.3, 5.0], "600 K": [4.3, 4.3, 4.3, 4.2], "900 K": [3.9, 3.9, 3.9, 3.7]}, "highest_power_factor_over_relaxation_time_1e10_W_per_m_K2_s": {"300 K": 15, "600 K": 24, "900 K": 28}, "doping_at_that_power_factor_per_cm3": {"300 K": 7e+20, "600 K": 1e+21, "900 K": 1e+21}, "seebeck_coefficient_at_that_power_factor_microvolt_per_K": {"300 K": -149, "600 K": -186, "900 K": -217}, "gap_of_these_bands_eV": 4.14}, "structure": {"cell": {"a": 6.28, "c": 12.35}, "sites": [["Sr", "2c", "1/3", "2/3", 0.25], ["Nb", "2d", "1/3", "2/3", 0.75], ["Nb", "6g", 0.6446, 0, 0], ["O", "4f", "1/3", "2/3", 0.0346], ["O", "6g", 0.2425, 0, 0], ["O", "12i", 0.0626, 0.4367, 0.6538]], "relaxed_in": "r²SCAN", "starting_structure": "a guess, made by putting other elements into another crystal's structure, and relaxing or resizing it with learned potentials"}, "ground_state": {"method": "r²SCAN", "program": "dft", "energy_above_hull_meV_per_atom": 0, "magnetic_order": "none"}, "notes_on_the_results": {"notes": ["The bands are r²SCAN's, corrected by a fit to HSE06's own levels at 36 k-points. Near the edges the fit misses a point that is left out of it by about 2 meV, on average.", "The bands have a gap of 4.14 eV, against a gap of 3.16 eV in r²SCAN with spin–orbit coupling.", "The sums count the calculated bands' states within 1.2 eV of the band edges, with BoltzTraP2's limit on the Fermi function's argument (fd._FD_XMAX) set to 60. For the second set, our script finds the mean squared velocity at each energy in bins of 0.005 meV, on up to eight randomly shifted k-meshes.", "BoltzTraP2 interpolated the bands from 259 k-points that symmetry leaves distinct, and misses further points near the edges by about 2 meV. The crystal's lattice planes lie up to 12.4 Å apart, so each k-point near a band edge was put on a line of 12 across the zone, at right angles to those planes. As a check, the sums were repeated with lines of half as many, and with a Fourier series that is smoother from one line to the next, each time with other random shifts. That changes the given tables of Seebeck coefficients and conductivities by 3% or less, with a coefficient's size taken as at least 86 μV/K and at most 500.", "The highest power factor is sought among the dopings of 10¹⁷ to 10²¹ per cm³ that give the coefficient the carriers' own sign, and leave the Fermi level within 0.5 eV of the gap. At 600 and 900 K it is still rising at one of those limits."]}, "run_times": {"this_property": ["r²SCAN+SOC single point with band energies, 6 runs (32 atoms, 32 k-points): from 24 s (bands at 4 k-points) to 79 s (bands at 56 k-points) on 16 vCPUs (AMD EPYC), summing to 5.4 min.", "Gaussian-process model of a hybrid's correction to the bands, 3 runs: 1 to 2 s each on 4 vCPUs (Intel Xeon), summing to 5 s.", "HSE06+SOC single point with band energies, 5 runs (32 atoms, 18 k-points, bands at 6 k-points, light settings): 6.3 to 11 min each on 16 vCPUs (AMD EPYC), summing to 44 min.", "r²SCAN+SOC single point with band energies, 3 runs (32 atoms, 32 k-points, bands at 55 k-points): 1.8 to 6.5 min each on 16 vCPUs (Intel Xeon), summing to 11 min.", "BoltzTraP2, band interpolation and Boltzmann transport, 3 runs (32 atoms, 62 bands): from 50 s to 55 s (both of those: 259 irreducible k-points) on 4 vCPUs (AMD EPYC), summing to 2.6 min.", "Together these used 16 vCPU-hours."]}}